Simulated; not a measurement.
{"formula": "Fr2LiHoBr6", "space_group": "Fm-3m", "property": "refractive index and optical absorption", "method": {"name": "r²SCAN+rVV10 by independent particles, moved to HSE06's gap, without excitons, local fields, phonons or spin–orbit coupling", "program": "our DFT code", "known_error": "We have no test with 4f electrons held in the core, and in our tests on 54 other crystals with direct gaps over 1.2 eV, it missed the refractive index measured below the gap by 3% on average."}, "notes": ["The 4f electrons of Ho are held in the core, so every transition from or to them is missing, and the real crystal can absorb light below these onsets.", "The onsets rest on HSE06's gap, which is too narrow in such halides, and leave out excitons, which lower a real edge and so take back part of that error. In our tests on five, that gap lay from 1.5 eV under the measured edge of absorption to 0.3 above it.", "The remaining notes are on the crystal's structure and ground state.", "Nearly all the compounds of Fr from which the hull is built are copies of like elements' compounds, so a missing competing phase is likelier than usual.", "Ho is calculated as trivalent, with its 4f electrons held in the core, so their moment and levels are left out. Its PAW file is pslibrary's, regenerated with an added f projector that was set by agreement with VASP.", "The gap in r²SCAN+rVV10 is usually too narrow, but the 4f levels that are left out, above all Pr's and Tb's, can really lie inside a wide gap, and make the real one narrower still.", "With spin–orbit coupling a gap in r²SCAN+rVV10 is usually too narrow, so it needn't be nearer the real one than the gap without.", "The ground state's values with spin–orbit coupling are our DFT code's without it, plus the changes that VASP finds in r²SCAN, since our DFT code can't add it with our PAW files that hold 4f electrons in the core."], "caution": "Some of these results are doubtful; see the notes after them.", "structure": {"cell": {"a": 10.995}, "sites": [["Fr", "8c", 0.25, 0.25, 0.25], ["Li", "4a", 0, 0, 0], ["Ho", "4b", 0.5, 0.5, 0.5], ["Br", "24e", 0.2488, 0, 0]], "relaxed_in": "r²SCAN+rVV10", "starting_structure": "a guess, made by putting other elements into another crystal's structure, with its cell estimated from like compounds, by learned potentials and a fit to DFT's volumes"}, "values": {"refractive_index_at_long_wavelengths": 1.83, "electronic_permittivity": 3.35, "refractive_index_at_589_nm": 1.86, "abbe_number": 34, "onset_of_direct_absorption_at_1_per_μm_eV": 5.61, "onset_above_band_gap_eV": 0.16, "onset_of_direct_absorption_at_10_per_μm_eV": 5.77, "direct_absorption_at_589_nm_per_μm": 0, "efficiency_of_an_ideal_solar_cell_0.5_μm_thick_by_direct_absorption_percent": 0.0}, "ground_state": {"method": "r²SCAN+rVV10", "program": "our DFT code", "energy_above_hull_meV_per_atom": 0, "magnetic_order_without_4f_moments": "none"}, "notes_on_the_results": {"notes": ["Every transition is moved up by 0.73 eV, which makes the least direct gap 5.45 eV, as in HSE06. That is also its band gap.", "The transition across r²SCAN+rVV10's least direct gap, at Γ, is forbidden or nearly so: its Kane energy 2|p|²/m is under 0.01 eV. The first transition at that point whose mean Kane energy is 1 eV or more lies 0.20 eV higher.", "Up to 12 eV, the mean ε₂, smoothed by 0.1 eV, has peaks of 4.2 at 6.2 eV and 6.0 at 8.7 eV.", "Spin–orbit coupling, which is left out, narrows the least direct gap by an estimated 0.17 eV, and may move the onsets by as much.", "The remaining notes are on the crystal's structure and ground state.", "The ground state's band edges weren't searched for again with spin–orbit coupling, so its gap with that may be too wide."]}, "run_times": {"this_property": ["Our DFT code, HSE06 single point with band energies (10 atoms, 16 k-points, bands at 2 k-points): 63 s on 16 vCPUs (Intel Xeon).", "Our DFT code, r²SCAN+rVV10 single point with independent-particle optics, 2 runs (10 atoms, 4×4×4 k-mesh): 33 s (1 k-point for the optics, 37 empty bands) and 3.6 min (63 empty bands, k·p interpolation between the k-points) on 4 vCPUs (Intel Xeon).", "Together these used 34 vCPU-minutes."]}}